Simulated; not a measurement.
{"formula": "C17H13BrN4O2S", "space_group": "P-1", "property": "electric field gradients and quadrupole couplings", "method": {"name": "r²SCAN+rVV10", "program": "dft", "known_error": "In our tests on 74 crystals, 83 quadrupole couplings of various elements lay typically 10% from the measured ones, and within 25% four times in five, though small ones can be far off."}, "notes": ["The gradients are for atoms at rest. Vzz is the tensor's principal value of largest size. A coupling is the size of eQVzz/h, for the isotope's tabulated quadrupole moment Q (Stone, IAEA, INDC(NDS)-0833, 2021). A site's number counts its element's sites in the structure's order.", "Our tests had no ²H, and no ¹⁴N in a molecule. Where water or a CH₃, NH₃ or NH₄ group turns, a measured coupling is an average, and can be far smaller.", "The remaining notes are on the crystal's structure and ground state.", "In a crystal of molecules, the gap in r²SCAN+rVV10 was typically 35 to 45% narrower than by G₀W₀ in our tests."], "caution": "Some of these results are doubtful; see the notes after them.", "values": {"sites": {"C1": {"Vzz_1e21_V_per_m2": 3.0, "asymmetry": 0.12}, "C2": {"Vzz_1e21_V_per_m2": 1.96, "asymmetry": 0.84}, "C3": {"Vzz_1e21_V_per_m2": 3.38, "asymmetry": 0.16}, "C4": {"Vzz_1e21_V_per_m2": 2.81, "asymmetry": 0.24}, "C5": {"Vzz_1e21_V_per_m2": 3.64, "asymmetry": 0.04}, "C6": {"Vzz_1e21_V_per_m2": 2.85, "asymmetry": 0.3}, "C7": {"Vzz_1e21_V_per_m2": 3.52, "asymmetry": 0.58}, "C8": {"Vzz_1e21_V_per_m2": 3.19, "asymmetry": 0.06}, "C9": {"Vzz_1e21_V_per_m2": 2.51, "asymmetry": 0.22}, "C10": {"Vzz_1e21_V_per_m2": -3.55, "asymmetry": 0.71}, "C11": {"Vzz_1e21_V_per_m2": 3.41, "asymmetry": 0.66}, "C12": {"Vzz_1e21_V_per_m2": 2.16, "asymmetry": 0.74}, "C13": {"Vzz_1e21_V_per_m2": 2.6, "asymmetry": 0.23}, "C14": {"Vzz_1e21_V_per_m2": 2.76, "asymmetry": 0.37}, "C15": {"Vzz_1e21_V_per_m2": -2.23, "asymmetry": 0.2}, "C16": {"Vzz_1e21_V_per_m2": 2.9, "asymmetry": 0.14}, "C17": {"Vzz_1e21_V_per_m2": -1.2, "asymmetry": 0.17}, "H1": {"Vzz_1e21_V_per_m2": 2.9, "asymmetry": 0.05, "isotope": "2H", "quadrupole_coupling_size_MHz": 0.2, "highest_NQR_line_MHz": 0.153}, "H2": {"Vzz_1e21_V_per_m2": 2.78, "asymmetry": 0.07, "isotope": "2H", "quadrupole_coupling_size_MHz": 0.192, "highest_NQR_line_MHz": 0.148}, "H3": {"Vzz_1e21_V_per_m2": 2.91, "asymmetry": 0.04, "isotope": "2H", "quadrupole_coupling_size_MHz": 0.201, "highest_NQR_line_MHz": 0.153}, "H4": {"Vzz_1e21_V_per_m2": 2.88, "asymmetry": 0.08, "isotope": "2H", "quadrupole_coupling_size_MHz": 0.199, "highest_NQR_line_MHz": 0.153}, "H5": {"Vzz_1e21_V_per_m2": 2.85, "asymmetry": 0.07, "isotope": "2H", "quadrupole_coupling_size_MHz": 0.197, "highest_NQR_line_MHz": 0.152}, "H6": {"Vzz_1e21_V_per_m2": 3.58, "asymmetry": 0.18, "isotope": "2H", "quadrupole_coupling_size_MHz": 0.247, "highest_NQR_line_MHz": 0.196}, "H7": {"Vzz_1e21_V_per_m2": 2.82, "asymmetry": 0.05, "isotope": "2H", "quadrupole_coupling_size_MHz": 0.195, "highest_NQR_line_MHz": 0.149}, "H8": {"Vzz_1e21_V_per_m2": 2.65, "asymmetry": 0.07, "isotope": "2H", "quadrupole_coupling_size_MHz": 0.183, "highest_NQR_line_MHz": 0.141}, "H9": {"Vzz_1e21_V_per_m2": 2.91, "asymmetry": 0.06, "isotope": "2H", "quadrupole_coupling_size_MHz": 0.201, "highest_NQR_line_MHz": 0.154}, "H10": {"Vzz_1e21_V_per_m2": 2.67, "asymmetry": 0.08, "isotope": "2H", "quadrupole_coupling_size_MHz": 0.185, "highest_NQR_line_MHz": 0.142}, "H11": {"Vzz_1e21_V_per_m2": 2.72, "asymmetry": 0.21, "isotope": "2H", "quadrupole_coupling_size_MHz": 0.188, "highest_NQR_line_MHz": 0.151}, "H12": {"Vzz_1e21_V_per_m2": 2.86, "asymmetry": 0.04, "isotope": "2H", "quadrupole_coupling_size_MHz": 0.197, "highest_NQR_line_MHz": 0.15}, "H13": {"Vzz_1e21_V_per_m2": 2.91, "asymmetry": 0.07, "isotope": "2H", "quadrupole_coupling_size_MHz": 0.201, "highest_NQR_line_MHz": 0.155}, "O1": {"Vzz_1e21_V_per_m2": -14.5, "asymmetry": 0.12, "isotope": "17O", "quadrupole_coupling_size_MHz": 8.97, "highest_NQR_line_MHz": 2.68}, "O2": {"Vzz_1e21_V_per_m2": -14.7, "asymmetry": 0.43, "isotope": "17O", "quadrupole_coupling_size_MHz": 9.1, "highest_NQR_line_MHz": 2.64}, "N1": {"Vzz_1e21_V_per_m2": -8.29, "asymmetry": 0.24, "isotope": "14N", "quadrupole_coupling_size_MHz": 4.1, "highest_NQR_line_MHz": 3.31}, "N2": {"Vzz_1e21_V_per_m2": -8.22, "asymmetry": 0.64, "isotope": "14N", "quadrupole_coupling_size_MHz": 4.06, "highest_NQR_line_MHz": 3.7}, "N3": {"Vzz_1e21_V_per_m2": -9.39, "asymmetry": 0.34, "isotope": "14N", "quadrupole_coupling_size_MHz": 4.64, "highest_NQR_line_MHz": 3.87}, "N4": {"Vzz_1e21_V_per_m2": -6.86, "asymmetry": 0.52, "isotope": "14N", "quadrupole_coupling_size_MHz": 3.39, "highest_NQR_line_MHz": 2.98}, "S": {"Vzz_1e21_V_per_m2": 15.7, "asymmetry": 0.73, "isotope": "33S", "quadrupole_coupling_size_MHz": 26.3, "highest_NQR_line_MHz": 14.3}, "Br": {"Vzz_1e21_V_per_m2": 71.8, "asymmetry": 0.08, "Vzz_axis": "towards a neighbouring C", "isotope": "79Br", "quadrupole_coupling_size_MHz": 536, "highest_NQR_line_MHz": 268}}}, "structure": {"cell": {"a": 3.855, "b": 13.593, "c": 16.243, "alpha": 113.94, "beta": 93.94, "gamma": 93.99}, "sites": [["C", "2i", 0.0088, 0.0156, 0.3078], ["C", "2i", 0.0745, 0.802, 0.5919], ["C", "2i", 0.0854, 0.1814, 0.4805], ["C", "2i", 0.1141, 0.8859, 0.6787], ["C", "2i", 0.1713, 0, 0.38], ["C", "2i", 0.188, 0.3058, 0.0587], ["C", "2i", 0.203, 0.6954, 0.5707], ["C", "2i", 0.2103, 0.0834, 0.4664], ["C", "2i", 0.2402, 0.3356, 0.9878], ["C", "2i", 0.2703, 0.2046, 0.0499], ["C", "2i", 0.3663, 0.5233, 0.6914], ["C", "2i", 0.3744, 0.2662, 0.9097], ["C", "2i", 0.4052, 0.1337, 0.9735], ["C", "2i", 0.4198, 0.5637, 0.6191], ["C", "2i", 0.4294, 0.2957, 0.8346], ["C", "2i", 0.4584, 0.165, 0.9038], ["C", "2i", 0.4739, 0.3696, 0.7255], ["H", "2i", 0.0269, 0.0505, 0.759], ["H", "2i", 0.0805, 0.3593, 0.1185], ["H", "2i", 0.1067, 0.2456, 0.5479], ["H", "2i", 0.1728, 0.4144, 0.9939], ["H", "2i", 0.2546, 0.877, 0.7351], ["H", "2i", 0.2515, 0.7127, 0.7041], ["H", "2i", 0.2626, 0.9223, 0.368], ["H", "2i", 0.2875, 0.5035, 0.5549], ["H", "2i", 0.3341, 0.0725, 0.5235], ["H", "2i", 0.3016, 0.4323, 0.3899], ["H", "2i", 0.4072, 0.6119, 0.3886], ["H", "2i", 0.4328, 0.8885, 0.1559], ["H", "2i", 0.4695, 0.0552, 0.9678], ["O", "2i", 0.2296, 0.5725, 0.7601], ["O", "2i", 0.2287, 0.6313, 0.4914], ["N", "2i", 0.2866, 0.6662, 0.6391], ["N", "2i", 0.4175, 0.7267, 0.3011], ["N", "2i", 0.4431, 0.7679, 0.2386], ["N", "2i", 0.4852, 0.4248, 0.6715], ["S", "2i", 0.3282, 0.4177, 0.8318], ["Br", "2i", 0.1867, 0.1594, 0.1441]], "relaxed_in": "r²SCAN+rVV10", "starting_structure": "a measured one from the Crystallography Open Database"}, "ground_state": {"method": "r²SCAN+rVV10", "program": "dft", "energy_above_hull_meV_per_atom": 257, "magnetic_order": "none"}, "notes_on_the_results": {"notes": ["By Löwdin's projections, Br's p orbital along the axis of Vzz holds 1.21 electrons, and the two across it 1.94 each on average. These counts move charge from anions to cations, so they compare only between sites with like neighbours, and to about 0.03 electron. In our tests such counts followed large changes of a gradient, but not always those of about 10%.", "Where the asymmetry is near 1, Vzz's sign and axis say little.", "The remaining notes are on the crystal's structure and ground state.", "Its volume ends 5% smaller than in the measured structure from which it began. The calculation leaves out thermal and zero-point expansion."]}, "run_times": {"this_property": ["r²SCAN+rVV10 single point with electric field gradients (76 atoms, 60 k-points): 27 s on 16 vCPUs (AMD EPYC).", "r²SCAN+rVV10 single point (76 atoms, 60 k-points): 93 s on 16 vCPUs (Intel Xeon).", "Together these used 32 vCPU-minutes."]}}